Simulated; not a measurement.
{"formula": "HfTa2Fe3", "space_group": "P4/mmm", "property": "orbital make-up of the electronic states", "method": {"name": "r²SCAN, with Löwdin's projections of the states", "program": "our DFT code", "known_error": "In our tests on 61 crystals, our DFT code and VASP agreed within 0.05 eV on a centre and 1 point on a share nine times in ten, but another choice of orbitals often changes a share by 10 to 60% of itself, and typically moves a centre by 0.1 eV, or by 0.3 for an early metal's d and 0.7 for a metal's p."}, "notes": ["Our DFT code projects the states on free atoms' orbitals, made orthogonal by Löwdin's method, and our own script averages over energy, so counts and shares are approximate.", "A shell's centre is the mean energy of the middle 80% of its filled states, over all its element's atoms, and its marks are the means around their 10% and 90% points. Its count includes its share of the bonds, so a formally empty shell has one too.", "Energies are from the Fermi level, and states are counted down to −12 eV, or −17 for Hf 5d and Ta 5d. A shell may have gaps between its marks, so its centre is a mean and needn't be a level. Weight in a distant band can pull a mark far out, and the centre too.", "Densities of states are of both spins, and are converged to about 5%, except beside narrow peaks and in dips. Those at the Fermi level are averaged over about 0.1 eV, so beside a steep edge they take in its tail.", "The rest of the states lies in shells that aren't named, such as most elements' outer s, or in no orbital, as between the atoms. Most metals' empty p shells aren't projected on, so their neighbours' counts and shares take in part of that weight.", "These states are calculated without spin–orbit coupling, which would split Hf 5d and Ta 5d.", "The remaining notes are on the crystal's structure and ground state.", "r²SCAN puts the magnetic metals Cr, Fe and Co too low in energy beside many of their compounds, so one that has been made can seem unstable, most of all where that element is among its competing phases.", "r²SCAN can give a metal moments that are too large, or that the real one lacks, and can choose the wrong order."], "caution": "The crystal's structure or ground state is in some doubt; see the notes after the results.", "structure": {"cell": {"a": 3.079, "c": 9.362}, "sites": [["Hf", "1a", 0, 0, 0], ["Ta", "2g", 0, 0, 0.3365], ["Fe", "1d", 0.5, 0.5, 0.5], ["Fe", "2h", 0.5, 0.5, 0.1852]], "relaxed_in": "r²SCAN", "starting_structure": "a calculated one from the Alexandria database"}, "values": {"filled_shells": {"Hf 5d": {"electrons_per_atom": 3.2, "centre_eV": -2.3, "lower_mark_eV": -4.3, "upper_mark_eV": -0.6}, "Ta 5d": {"electrons_per_atom": 4.1, "centre_eV": -2.82, "lower_mark_eV": -4.7, "upper_mark_eV": -0.9}, "Fe 3d": {"electrons_per_atom": 6.9, "centre_eV": -2.02, "lower_mark_eV": -3.8, "upper_mark_eV": -0.7}}, "states_at_the_fermi_level_per_eV_per_atom": 0.56, "mean_states_per_eV_per_atom_in_ranges_from_the_fermi_level": {"−1.5 to 0 eV": 1.13, "−0.3 to 0 eV": 0.61, "0 to 0.3 eV": 0.71, "0 to 1.5 eV": 0.69}, "shares_at_the_fermi_level_percent": {"Fe 3d": 38, "Ta 5d": 27, "Hf 5d": 15, "the rest": 20}, "states_at_the_fermi_level_per_eV_per_atom_of_its_element": {"Hf 5d": 0.49, "Ta 5d": 0.46, "Fe 3d": 0.43}}, "ground_state": {"method": "r²SCAN", "program": "our DFT code", "energy_above_hull_meV_per_atom": 85, "magnetic_order": "ferrimagnetic", "kind_of_order_is_decided_in_this_method": false}, "notes_on_the_results": {"notes": ["Within 1.5 eV of the Fermi level the density of states, per eV and atom and averaged over about 0.1 eV, is highest (1.67) at the lower end of that range. Within 1.5 eV of the Fermi level it is lowest (0.54) at −0.05 eV.", "The remaining notes are on the crystal's structure and ground state.", "The magnetic order is undecided, since the lowest states are too close to rank with confidence."]}, "run_times": {"this_property": ["Our DFT code, r²SCAN single point with density of states (6 atoms, 576 k-points, 3,087-point k-mesh for the density of states, spin-polarised): 32 s on 16 vCPUs (AMD EPYC)."]}}